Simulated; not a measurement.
{"material": "amorphous Zr₀.₈Al₀.₂O₁.₃₈N₀.₃₅ on Ge", "family": "amorphous insulators on silicon, germanium and other cubic channels", "design": {"channel": "Ge", "host": "Zr", "guest": "Al", "share": 0.2, "nitrogen": 0.2}, "what": "band alignment of amorphous Zr₀.₈Al₀.₂O₁.₃₈N₀.₃₅ and Ge(001), as the mean of 10 stacks", "method": "A stack is periodic, with two abrupt interfaces on Ge(001), and has no native oxide, interlayer, hydrogen or fixed charge. The insulator has just enough extra anions to take the electrons of the faces' cut bonds. The insulator was melted and quenched between the faces by the learned potential PET-MAD, with every mass set to 25 u, under restraints that keep the channel whole, its back bonds free of anions, the anions apart and the film unpolarised. Then r²SCAN relaxed it for up to about eight steps at one k-point, with the channel's inner planes held, and lined up the two sides by the potentials at their atoms. The insulator's edges are medians over 6 cells of the glass alone, which PET-MAD quenched and r²SCAN relaxed. They are from PBE0 with 1/ε∞ of exact exchange, in one snapshot of PET-MAD's zero-point and 300 K vibrations. The channel's edges are HSE06's at r²SCAN's lattice, with the valence edge raised as spin–orbit coupling raises r²SCAN's. The code is our DFT code, but for the channel's lattice and spin–orbit shift and the glass's ε∞, which are VASP's. The optical permittivity is from r²SCAN in VASP.", "check_against_measurements": {"summary": "This method failed its check, against internal photoemission from one group on 12 channels and photoemission from seven groups on silicon. Between channels, a change in the insulator's conduction edge over the channel's valence edge was 0.68 eV off (root mean square), where 0.5 was allowed and predicting no change gives 0.70. A change of insulator was 0.69 eV off for electrons, against 0.64, and 0.87 for holes, against 0.92. Without silica, both were about twice as far off as predicting no change. Against internal photoemission, the conduction edges of insulators other than silica lay 0.5 eV too low on silicon, on average, and 0.5 eV too high on germanium. Barriers for holes were 0.7 eV too high on average, and Al₂O₃'s and HfO₂'s on silicon 0.9 to 2.3 eV too high. Nine of the alloy channels weren't compared, SiGe among them. The channel's gap, which the barrier for electrons subtracts, is unchecked, as are the density, the permittivity and the bonds.", "properties": {}}, "caveats": ["The potential feels no long-range field, and it sets where the ions near the interface end up, and so the interface's dipole. Melting eight pairs again in r²SCAN moved their mean barriers by up to 0.7 eV, and the standard errors leave that out.", "A stack has a gap if r²SCAN gives it over 0.3 eV at its one k-point. The others are averaged in, and the mean is unsound if they are the majority.", "By our own rule, a cell is partly crystallised if its cations' strongest Bragg peak is over half a perfect crystal's. Glassy ones have 0.15 to 0.4 of it, and some lie between.", "The hybrid's gaps of these glasses can miss those of real films by about 2 eV either way. Silica's is 9.9 eV against a measured 8.9 (Afanas'ev and Stesmans, 2000)."], "percent_of_stacks_with_a_gap": 80.0, "channel_gap_ev": 0.618, "values": {"electron_barrier_ev": 1.88, "hole_barrier_ev": 1.919, "insulator_gap_ev": 4.417, "density_g_cm3": 4.844, "optical_permittivity": 4.697}, "standard_errors_of_sampling": {"electron_barrier_ev": 0.146, "hole_barrier_ev": 0.148, "insulator_gap_ev": 0.053, "density_g_cm3": 0.047, "optical_permittivity": 0.023}, "standard_deviation_between_stacks_ev": 0.437, "with_the_glass_edges_from": {"r2scan": {"electron_barrier_ev": 1.386, "hole_barrier_ev": 1.28}, "hse06": {"electron_barrier_ev": 1.686, "hole_barrier_ev": 1.829}, "dielectric_dependent_pbe0_at_rest": {"electron_barrier_ev": 1.941, "hole_barrier_ev": 2.024}}, "partly_crystallised_but_counted_with_the_rest": {"stacks": "0 of 10", "cells_of_the_glass": "0 of 6"}, "definitions": "The barrier for holes is the channel's valence edge less the insulator's, and that for electrons is the insulator's conduction edge less the channel's. By our own rule, the glass's valence edge passes over one filled level for every 20 anions, which in oxides usually puts it 0.2 to 0.7 eV under the highest, and with nitrogen can put it further. Its conduction edge passes over up to as many empty levels that are spread over fewer than ten atoms.", "run_times": ["r²SCAN and HSE06 on the channel's crystal in our DFT code (8 atoms): 44 s on 16 vCPUs (Intel Xeon).", "melt, quench and vibrations of the glass with PET-MAD, 6 runs (109 atoms): 1,829 to 2,073 s each on 4 vCPUs (AMD EPYC).", "r²SCAN relaxation of the glass in our DFT code, 6 runs (109 atoms): 206 to 485 s each on 16 vCPUs (AMD EPYC, Intel Xeon).", "levels of the glass in our DFT code, once with HSE06 and twice with dielectric-dependent PBE0, 6 runs (109 atoms): 236 to 750 s each on 16 vCPUs (AMD EPYC, Intel Xeon).", "melt and quench of the insulator on the channel with PET-MAD, 10 runs (239 atoms): 1,208 to 2,000 s each on 16 vCPUs (AMD EPYC).", "r²SCAN relaxation of the stack in our DFT code, 10 runs (239 atoms): 218 to 669 s each on 16 vCPUs (AMD EPYC, Intel Xeon)."]}